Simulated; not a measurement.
{"formula": "Zr2RuPdSb2", "space_group": "I-42d", "property": "Seebeck coefficient against doping and temperature", "of": {"carriers": "electrons"}, "method": {"name": "Boltzmann equation at a constant relaxation time, on HSE06's bands with spin–orbit coupling, as our own script fitted them to its levels and r²SCAN's", "program": "The DFT code and BoltzTraP2 26.3.1", "known_error": "In our tests on 16 doped crystals with gaps under 1 eV in r²SCAN, it missed 66 measured coefficients by 20 μV/K in the median, and nine in ten by under 70."}, "notes": ["BoltzTraP2 interpolated the bands from 202 k-points that symmetry leaves distinct, and misses further points near the edges by about 1 meV.", "In an intermetallic compound of a transition metal, HSE06 can make the gap far too wide.", "Each mass is that of one parabolic band with as many electrons and the same conductivity or Seebeck coefficient. Those are of the electrons alone, and count the undoped crystal's own among them.", "The values without an axis are for grains of all orientations side by side.", "While one sign of carrier conducts, the coefficient depends on how the relaxation time changes with energy, and not on its length. The second set of values has scattering in proportion to the density of states, which in doped crystals missed measurements by more, nearly always falling short, and sometimes had the wrong sign.", "The highest power factor is sought among the dopings of 10¹⁷ to 10²¹ per cm³ that give the coefficient the carriers' own sign, and leave the Fermi level within 0.5 eV of the gap.", "Doping only moves the Fermi level in the static crystal's bands, which is crude at 10²¹ per cm³. Phonon drag and polarons are left out, and whether the crystal can be so doped or so heated isn't calculated."], "caution": "Some of these results are doubtful; see the notes after them.", "structure": {"cell": {"a": 6.336, "c": 12.638}, "sites": [["Zr", "8d", 0.2443, 0.25, 0.125], ["Ru", "4a", 0, 0, 0], ["Pd", "4b", 0, 0, 0.5], ["Sb", "8d", 0.7559, 0.25, 0.125]], "relaxed_in": "r²SCAN", "starting_structure": "a calculated one from the Open Quantum Materials Database"}, "values": {"net_doping_per_cm3": [1e+18, 1e+19, 1e+20, 1e+21], "seebeck_coefficient_microvolt_per_K": {"300 K": [-511, -315, -138, -39], "600 K": [-606, -409, -219, -76], "900 K": [-626, -465, -272, -108]}, "seebeck_coefficient_with_scattering_by_density_of_states_microvolt_per_K": {"300 K": [-458, -263, -97, -16], "600 K": [-550, -353, -167, -39], "900 K": [-584, -406, -214, -62]}, "seebeck_coefficient_by_axis_microvolt_per_K": {"a": {"300 K": [-514, -318, -141, -41], "600 K": [-609, -412, -222, -79], "900 K": [-633, -468, -275, -110]}, "c": {"300 K": [-504, -307, -131, -31], "600 K": [-596, -399, -210, -64], "900 K": [-599, -452, -259, -96]}}, "conductivity_over_relaxation_time_1e18_per_ohm_m_s": {"300 K": [0.037, 0.36, 3.5, 28], "600 K": [0.033, 0.33, 3.2, 27], "900 K": [0.032, 0.31, 3.0, 26]}, "conductivity_over_relaxation_time_by_axis_1e18_per_ohm_m_s": {"a": {"300 K": [0.042, 0.42, 4.0, 34], "600 K": [0.039, 0.39, 3.8, 33], "900 K": [0.038, 0.36, 3.6, 32]}, "c": {"300 K": [0.026, 0.26, 2.3, 16], "600 K": [0.022, 0.22, 2.1, 16], "900 K": [0.021, 0.19, 1.9, 15]}}, "undoped_seebeck_coefficient_microvolt_per_K": {"600 K": 37, "900 K": -8}, "undoped_seebeck_coefficient_with_scattering_by_density_of_states_microvolt_per_K": {"600 K": -114, "900 K": -241}, "undoped_seebeck_coefficient_by_axis_microvolt_per_K": {"a": {"600 K": -48, "900 K": -61}, "c": {"600 K": 258, "900 K": 147}}, "undoped_conductivity_over_relaxation_time_1e18_per_ohm_m_s": {"600 K": 0.00011, "900 K": 0.0091}, "undoped_conductivity_over_relaxation_time_by_axis_1e18_per_ohm_m_s": {"a": {"600 K": 0.00012, "900 K": 0.01}, "c": {"600 K": 9.2e-05, "900 K": 0.007}}, "undoped_carriers_of_each_sign_per_cm3": {"600 K": 1700000000000000.0, "900 K": 1.6e+17}, "fermi_level_above_the_conduction_band_bottom_eV": {"300 K": [-0.09, -0.03, 0.06, 0.27], "600 K": [-0.24, -0.12, 0.02, 0.26], "900 K": [-0.41, -0.23, -0.04, 0.24]}, "conductivity_mass_in_electron_masses": {"300 K": [0.77, 0.77, 0.82, 1.0], "600 K": [0.85, 0.85, 0.87, 1.0], "900 K": [0.91, 0.92, 0.93, 1.1]}, "seebeck_mass_in_electron_masses": {"300 K": [1.1, 1.1, 1.2, 1.3], "600 K": [1.2, 1.2, 1.2, 1.3], "900 K": [1.2, 1.2, 1.3, 1.3]}, "highest_power_factor_over_relaxation_time_1e10_W_per_m_K2_s": {"300 K": 6.6, "600 K": 18, "900 K": 32}, "doping_at_that_power_factor_per_cm3": {"300 K": 1e+20, "600 K": 3e+20, "900 K": 6e+20}, "seebeck_coefficient_at_that_power_factor_microvolt_per_K": {"300 K": -131, "600 K": -133, "900 K": -143}, "gap_of_these_bands_eV": 1.14}, "ground_state": {"method": "r²SCAN", "program": "dft", "energy_above_hull_meV_per_atom": 0, "magnetic_order": "none"}, "notes_on_the_results": {"notes": ["The bands are r²SCAN's, corrected by a fit to HSE06's own levels at 35 k-points. Near the edges the fit misses a point that is left out of it by about 5 meV, on average.", "The bands have a gap of 1.14 eV, against a gap of 0.94 eV in r²SCAN with spin–orbit coupling.", "Within 0.3 eV of their bottom, the conduction bands have minima at a point near k = (0, 0, 0.75) (2 valleys) and at the zone-boundary point k = (0, 0, 1) (one valley, in one spin–orbit branch, 0.06 eV higher). Here k is in the reciprocal axes of the conventional cell. Valleys with a barrier of under 15 meV between them count as one. Where the coupling parts the spins, a valley that is named for a point may lie beside it.", "The undoped crystal's own electrons and holes change the coefficient by 10 μV/K or more up to 10¹⁸ per cm³ at 900 K, and the second set's often at heavier doping and lower temperature too. Those values hang on the gap, and on giving electrons and holes the same relaxation time.", "The undoped values hang on the gap, and the coefficient above all on the assumption that electrons and holes have the same relaxation time. At 600 K the two sets disagree even in its sign, so the bands alone don't settle it. At 600 K they hold only for a perfect crystal, since a real one's defects can outnumber so few carriers. At 600 K the coefficient can be tens of μV/K off, since the sums count no state over 18 kT from the Fermi level. At 300 K the gap is too wide for the sums to give them.", "The remaining notes are on the crystal's structure and ground state.", "Without spin–orbit coupling, a narrow gap in r²SCAN of a compound of Sb, Te, Hg or Tl can be too wide as well as too narrow."]}, "run_times": {"this_property": ["r²SCAN+SOC single point with band energies, 8 runs (12 atoms, 75 k-points): from 29 s (bands at 5 k-points) to 63 s (bands at 47 k-points) on 16 vCPUs (Intel Xeon), summing to 5.6 min.", "Gaussian-process model of a hybrid's correction to the bands, 3 runs: 1 to 2 s each on 4 vCPUs (AMD EPYC), summing to 5 s.", "HSE06+SOC single point with band energies, 3 runs (12 atoms, 16 k-points, light settings): from 3.9 min (bands at 9 k-points) to 4.7 min (bands at 12 k-points) on 16 vCPUs (Intel Xeon), summing to 13 min.", "BoltzTraP2, band interpolation and Boltzmann transport (12 atoms, 30 bands, 202 irreducible k-points): 9 s on 4 vCPUs (AMD EPYC).", "BoltzTraP2, band interpolation and search for valleys (12 atoms, 30 bands, 202 irreducible k-points): 4 s on 4 vCPUs (AMD EPYC).", "Together these used 4.9 vCPU-hours."]}}